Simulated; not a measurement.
{"formula": "K4Ru(NO2)6", "space_group": "R-3", "property": "spin–orbit splittings at the band edges", "method": {"name": "r²SCAN with spin–orbit coupling", "program": "dft", "known_error": "In our tests on 11 semiconductors with no atom heavier than tellurium, r²SCAN's split-off energies were typically 5% under the measured ones (in Carrier and Wei, arXiv:cond-mat/0403409), while its gaps are usually too narrow, and its spin splittings have had only one test against measurement (Sakano et al., arXiv:1205.3005)."}, "notes": ["The bands, and so the gap, were made self-consistent with spin–orbit coupling, with no atom moved.", "The crystal has an inversion, which with time reversal keeps every level twofold, so no band's spins are split.", "Coordinates of k are in the reciprocal axes of the conventional cell.", "The remaining notes are on the crystal's structure and ground state.", "The gap in r²SCAN is typically 20 to 30% too narrow, by our tests."], "caution": "Some of these results are doubtful; see the notes after them.", "values": {"r²SCAN_gap_without_the_coupling_eV": 2.77, "r²SCAN_gap_with_the_coupling_eV": 2.7, "valence_top_at": "zone-boundary point k = (0, 0, 1.5)", "conduction_bottom_at": "zone-boundary point k = (0, 0.5, 1)", "valence_spin_splitting_meV": 0, "valence_spin_splitting_coefficient_α_eV_Å": 0, "conduction_spin_splitting_meV": 0, "conduction_spin_splitting_coefficient_α_eV_Å": 0}, "structure": {"cell": {"a": 7.41, "c": 22.289}, "sites": [["K", "6c", 0, 0, 0.1908], ["K", "6c", 0, 0, 0.38], ["Ru", "3a", 0, 0, 0], ["N", "18f", 0.0764, 0.5436, 0.6123], ["O", "18f", 0.0272, 0.7623, 0.7139], ["O", "18f", 0.0218, 0.7501, 0.9028]], "relaxed_in": "r²SCAN", "starting_structure": "a measured one from the Crystallography Open Database"}, "ground_state": {"method": "r²SCAN", "program": "dft", "energy_above_hull_meV_per_atom": 97, "magnetic_order": "none"}, "notes_on_the_results": {"notes": ["Without the coupling, the valence edge at the zone-boundary point k = (0, 0, 1.5) has three levels within 105 meV. With it, the second pair of levels there lies 122 meV lower than the first, and the third 203 meV lower. The closest fit to one threefold level has a split-off energy of 143 meV, with the reverse of the coupling's sign in p orbitals. That doesn't count as a value, since without the coupling another level lies only 194 meV beyond them, and may be among those pairs.", "Without the coupling, the conduction edge at the zone-boundary point k = (0, 0.5, 1) has three levels within 166 meV. With it, the second pair of levels there lies 79 meV higher than the first, and the third 166 meV higher. The closest fit to one threefold level has a split-off energy of 5.7 meV. That doesn't count as a value, since unrelated levels can fit so small an energy by chance."]}, "run_times": {"this_property": ["r²SCAN+SOC single point with band energies (23 atoms, 25 k-points, with a search for the band edges over many further k-points): 13 s on 16 vCPUs (AMD EPYC)."]}}